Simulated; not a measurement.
{"formula": "Mg2NiRuAs2", "space_group": "Ibam", "property": "Mössbauer parameters", "of": {"nucleus": "99Ru"}, "method": {"name": "r²SCAN", "program": "dft", "known_error": "In our tests its isomer shifts missed 11 measured ones by 0.06 mm/s on average, of a range of 1.9."}, "notes": ["The parameters are for atoms at rest. Velocities are for the γ ray of 89.4 keV. The coupling is eQVzz, for the excited level's tabulated quadrupole moment Q of +231 mb (Stone, IAEA, INDC(NDS)-0833, 2021).", "The isomer shift is against Ru metal, from the density at the nucleus by a straight line that is fitted to the measured shifts of 11 sites. Four of those are complex ions, which we calculated in salts of our own choice. We haven't compared this nucleus's calculated couplings with measured ones.", "Where the asymmetry is near 1, the signs and Vzz's axis say little."], "values": {"sites": {"Ru": {"isomer_shift_mm_per_s": -0.56, "quadrupole_coupling_mm_per_s": 0.14, "Vzz_1e21_V_per_m2": 1.86, "asymmetry": 0.84, "Vzz_axis": "along a (towards a neighbouring Ni)"}}}, "structure": {"cell": {"a": 5.561, "b": 12.048, "c": 5.811}, "sites": [["Mg", "8j", 0.2485, 0.1569, 0], ["Ni", "4a", 0, 0, 0.25], ["Ru", "4b", 0.5, 0, 0.25], ["As", "8j", 0.2422, 0.881, 0]], "relaxed_in": "r²SCAN", "starting_structure": "a calculated one from the Alexandria database"}, "ground_state": {"method": "r²SCAN", "program": "dft", "energy_above_hull_meV_per_atom": 65, "magnetic_order": "none"}, "notes_on_the_results": {"notes": ["By Löwdin's projections, Ru's d orbitals hold 7.73 electrons, and dxy + dx²−y² − (dxz + dyz)/2 − dz² is +0.06, with z along the axis of Vzz. These counts move charge from anions to cations, so they compare only between sites with like neighbours, and to about 0.03 electron. A positive imbalance makes Vzz more positive, but uneven p orbitals, which aren't counted, often outweigh it."]}, "run_times": {"this_property": ["r²SCAN single point with electric field gradients (12 atoms, 1,024 k-points): 19 s on 16 vCPUs (AMD EPYC).", "r²SCAN single point with electric field gradients (12 atoms, 432 k-points): 40 s on 4 vCPUs (AMD EPYC).", "r²SCAN single point (12 atoms, 432 k-points): 56 s on 4 vCPUs (AMD EPYC).", "Together these used 11 vCPU-minutes."]}}